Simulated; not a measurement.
{"formula": "Ca3Cu2Ge4", "space_group": "C2/m", "property": "Bader charges", "method": {"name": "r²SCAN, with Bader's analysis of the density", "program": "our DFT code", "known_error": "In our tests on over 100 crystals, our DFT code's and VASP's mean charges of an element differed by 0.01 e in the median, and by about 0.3 e at most, in perchlorates, where our DFT code's match a calculation with all the electrons."}, "notes": ["Sites are numbered by element in the order of the structure's list, and are given only where an element's atoms differ by 0.05 e or more.", "A Bader charge is not an oxidation state: in a salt it's usually smaller, and in an alloy it also counts how the atoms share the space.", "Our own script averages the atoms' charges, and gives any maximum of the density on a bond between two like atoms of a non-metal or metalloid to those atoms.", "Electrons between the atoms, as in an electride, count as an atom's unless the density has a maximum there."], "structure": {"cell": {"a": 10.606, "b": 4.25, "c": 8.293, "beta": 103.55}, "sites": [["Ca", "2a", 0, 0, 0], ["Ca", "4i", 0.3756, 0, 0.3064], ["Cu", "4i", 0.3184, 0, 0.6463], ["Ge", "4i", 0.0943, 0, 0.4201], ["Ge", "4i", 0.2887, 0, 0.9318]], "relaxed_in": "r²SCAN", "starting_structure": "a calculated one from the Alexandria database"}, "values": {"mean_charges_e": {"Ca": 1.37, "Cu": -0.28, "Ge": -0.88}, "charges_of_unlike_sites_e": {"Ge1": -0.83, "Ge2": -0.94}, "mean_basin_volumes_Å3": {"Ca": 13.9, "Cu": 17.0, "Ge": 26.5}}, "ground_state": {"method": "r²SCAN", "program": "our DFT code", "energy_above_hull_meV_per_atom": 37, "magnetic_order": "none"}, "notes_on_the_results": {"notes": ["The remaining notes are on the crystal's structure and ground state.", "Another structure of this formula, one from Alexandria in space group C2/m too but with its atoms arranged differently, lies 33 meV per atom below the crystal."]}, "run_times": {"this_property": ["Our DFT code, r²SCAN single point with Bader charges (9 atoms, 480 k-points): 11 s on 16 vCPUs (AMD EPYC)."]}}